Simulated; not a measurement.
{"formula": "Ca4Al6CrO16", "space_group": "I-4", "property": "elastic stiffness", "method": {"name": "r²SCAN, from the stresses under strains of about 1% with the atoms relaxed, at 0 K", "program": "dft", "known_error": "In our tests of r²SCAN on semiconductors and insulators without moments, the bulk modulus was typically 6% from the measured one (167 crystals), and the shear modulus 4%, mostly too high (57)."}, "notes": ["The constants are the independent ones, in Voigt's notation, with x along a and y in the plane of a and b.", "The first three moduli are a polycrystal's, as Hill's means of Reuss's and Voigt's bounds, and they give the sound speeds and the Debye temperature. The hydrostatic bulk modulus is a single crystal's, in the limit of zero pressure. The minimum conductivity is Cahill's estimate of what vibrations alone would carry in the same solid fully disordered, at high temperature, and isn't the crystal's.", "An elastically stable crystal can still have unstable vibrations.", "The remaining notes are on the crystal's structure and ground state.", "In a chromate or an alkali metal's vanadate, the gap in r²SCAN can be too wide, as four were by 15 to 23% in our tests."], "structure": {"cell": {"a": 9.233, "c": 9.385}, "sites": [["Ca", "8g", 0.2078, 0.2608, 0.0246], ["Al", "2a", 0, 0, 0], ["Al", "2b", 0, 0, 0.5], ["Al", "8g", 0.0142, 0.2482, 0.7449], ["Cr", "2c", 0, 0.5, 0.25], ["O", "8g", -0.0135, 0.6446, 0.1493], ["O", "8g", 0.0229, 0.8419, 0.9042], ["O", "8g", 0.0692, 0.1484, 0.5963], ["O", "8g", 0.1481, 0.6647, 0.7039]], "relaxed_in": "r²SCAN", "starting_structure": "a calculated one from the Materials Project"}, "values": {"bulk_modulus_GPa": 78.6, "shear_modulus_GPa": 32.6, "young_modulus_GPa": 86.0, "poisson_ratio": 0.32, "elastically_stable": true, "elastic_constants_GPa": {"C11": 108, "C12": 57.2, "C13": 65.6, "C33": 117, "C44": 38.9, "C66": 42.6, "C16": -1.1}, "density_g_per_cm3": 2.62, "hydrostatic_bulk_modulus_GPa": 78.4, "bulk_modulus_bounds_GPa": [78.4, 78.8], "shear_modulus_bounds_GPa": [31.5, 33.7], "universal_anisotropy_index": 0.35, "bulk_over_shear_modulus": 2.41, "young_moduli_along_x_y_z_GPa": [65.2, 65.2, 64.9], "linear_compressibilities_along_x_y_z_per_TPa": [4.8, 4.8, 3.17], "longitudinal_sound_speed_km_per_s": 6.83, "transverse_sound_speed_km_per_s": 3.53, "mean_sound_speed_km_per_s": 3.95, "debye_temperature_K": 479, "minimum_lattice_thermal_conductivity_W_per_m_K": 1.3}, "ground_state": {"method": "r²SCAN", "program": "dft", "energy_above_hull_meV_per_atom": 22, "magnetic_order": "none"}, "run_times": {"this_property": ["r²SCAN relaxation in a fixed cell for the elastic constants, 5 runs (27 atoms, 4×4×4 k-mesh): from 12 s (1 step) to 63 s (7 steps) on 16 vCPUs (AMD EPYC), summing to 3.5 min."]}}